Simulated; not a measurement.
{"material": "amorphous SiO₂/largely crystalline HfO₂ with an oxide layer of 75% Ga and 25% Ti", "family": "dipole layers between amorphous silica and largely crystalline hafnia", "design": {"dopant": "Ga", "codopant": "Ti", "share": 25}, "added_cations_1e14_per_cm2": {"Ga": 5.44, "Ti": 1.81}, "method": "Learned potentials made this structure. NEP89 quenched the two films, and PET-MAD relaxed them, and then, with every mass set to 25 u, melted the middle of the stack at 5000 K, held it at 3200 K for 4.5 ps, cooled it to 1400 K in 9 ps and then to 100 K, and relaxed it. r²SCAN at 500 eV (PAW, Γ point, dipole correction) then relaxed it for up to 12 steps, towards 0.12 eV/Å. Atoms tagged 0 stayed where the potentials put them, and those tagged 2 moved as one body. The undoped stacks' and crystalline oxides' values were calculated beforehand in the DFT code, with the same PAW files. A threshold shift is the vacuum step of a blank, which is the same stack with a layer of HfO₂, less this stack's.", "check_against_measurements": "This method missed its check: for six elements, differences between mean shifts were 0.32 V off, where 0.25 was allowed and predicting no change gives 0.44. That supports a large change's direction, and not its size. The other quantities are unchecked. No measured shift was compared for Ga. Measured with Ti alone, in other stacks: about +0.25 V for 1 nm of its oxide (Maeng et al., Applied Physics Letters 96, 082905, 2010).", "limits": "There is no silicon channel, gate metal or fixed charge, and the layer was put at the interface by hand. The potentials have no explicit long-range electrostatics. PET-MAD's energies favour large dipoles more than r²SCAN's do, so it probably exaggerates differences between layers. The slab's free faces can set its gap. The melt's height is fixed by an assumed volume for each oxide, which the added thickness mostly repeats.", "note": "This is one small glass. Its step scatters from glass to glass by 0.6 to 1.2 V, depending on the layer, so only the mean of many is a prediction. A state's shares are as the DFT code divides it among the atoms, and another division would give other shares.", "zero_of_the_shifts": "The blank only adds HfO₂ to HfO₂, which should shift nothing, yet its vacuum step lies 0.26 ± 0.05 V from that of the stack with no layer, for an unknown cause. So the zero of these shifts is unsure by about that much, and those from the blank were mostly more negative than the measured ones.", "threshold_shift_of_all_cells_V": {"mean": 0.077, "standard_error": 0.066, "cells": 128, "mean_from_the_stack_with_no_layer": 0.342}, "r2SCAN": {"vacuum_step_hafnia_less_silica_eV": -0.548, "slab_gap_eV": 3.392, "highest_filled_state_shares": {"O": 0.95, "Si": 0.0, "Hf": 0.03, "Ga": 0.01, "Ti": 0.01}, "lowest_empty_state_shares": {"O": 0.19, "Si": 0.01, "Hf": 0.05, "Ga": 0.0, "Ti": 0.75}, "threshold_shift_V": -0.459, "largest_force_left_eV_per_angstrom": 0.057, "dopants": {"Ga": {"effective_coordination_number": 3.98, "oxygen_bond_angstrom": 1.854, "share_of_its_oxygens_on_Si": 0.17, "share_of_its_oxygens_on_Hf": 0.78}, "Ti": {"effective_coordination_number": 3.98, "oxygen_bond_angstrom": 1.862, "share_of_its_oxygens_on_Si": 0.11, "share_of_its_oxygens_on_Hf": 0.67}}, "Si_O_Si_bridges": 44, "oxygens_on_one_Si": 8, "O_O_bonds": 0}, "structure_from_the_learned_potentials": {"cell_angstrom": [10.5, 10.5, 29.0], "elements": "O Si O Si O O O O O O Si O Si O O O O Si O Si O O O Si O O Si O O O O Si Si Si O O Si O Si O O O O O O O Si Si Si O Si O Si Si O Si O O O O Si O Si Si O O O O O O Si O O Hf O O Hf Hf Hf Hf O Hf O O Hf O Hf Hf Hf Hf O Hf O O O Hf O O Hf Hf O O O O O O O O O O O Hf Hf O O O O O Hf O Hf Hf O Hf Hf O O O Hf O O O O O O O Hf O O O O O O O O O O O Ga O O O O Ga Ga O Ga Ti O O Ga Ga O O Ti", "tags": "011100111010010010100100011001100000111000110001110100000111101111111011211212222112122221111221122112222122121211212221211211122221121111121211111111111111111111111", "positions_angstrom": [[3.092, 1.121, 7.775], [0.268, 9.254, 11.788], [5.296, 6.091, 10.011], [5.819, 9.178, 11.028], [2.183, 6.984, 5.984], [3.866, 6.94, 8.024], [1.916, 2.249, 9.828], [10.446, 8.742, 10.232], [3.47, 1.007, 11.456], [9.058, 6.115, 8.693], [2.919, 10.065, 10.998], [5.565, 9.463, 7.617], [1.804, 0.98, 8.74], [10.447, 6.13, 10.604], [3.583, 2.873, 5.961], [0.832, 9.074, 6.622], [9.426, 1.826, 10.47], [8.568, 6.41, 7.183], [2.099, 10.145, 9.593], [7.041, 9.083, 8.178], [3.903, 4.361, 8.258], [10.321, 8.047, 12.743], [1.005, 6.893, 8.295], [4.42, 4.039, 6.744], [9.868, 6.897, 6.293], [5.934, 7.803, 12.025], [6.641, 1.598, 11.943], [9.535, 0.22, 5.614], [8.294, 2.97, 8.244], [10.458, 2.588, 12.915], [4.241, 9.17, 10.736], [8.001, 0.454, 6.147], [0.483, 0.132, 6.349], [3.167, 1.306, 6.17], [6.786, 10.088, 5.409], [8.024, 4.979, 6.56], [2.394, 6.077, 11.607], [7.799, 6.591, 10.914], [8.95, 5.728, 10.223], [7.524, 7.674, 7.424], [7.779, 2.079, 5.968], [0.487, 0.898, 7.796], [6.801, 8.892, 9.764], [1.101, 5.678, 12.687], [7.997, 10.326, 7.676], [5.934, 3.531, 6.95], [3.774, 6.914, 6.38], [8.279, 2.791, 9.858], [2.997, 2.512, 11.056], [2.006, 7.485, 10.872], [7.532, 3.424, 6.892], [3.666, 5.95, 12.554], [3.947, 5.738, 9.131], [5.308, 9.598, 6.02], [4.627, 8.132, 5.668], [0.841, 7.464, 6.772], [4.285, 0.281, 5.602], [6.848, 2.309, 10.485], [6.339, 0.04, 11.652], [9.902, 0.024, 12.205], [9.544, 1.583, 12.098], [4.343, 5.45, 5.916], [0.718, 7.349, 9.848], [6.266, 6.299, 11.303], [8.618, 4.212, 10.534], [1.767, 7.425, 14.493], [2.519, 3.295, 12.476], [2.728, 5.339, 10.174], [5.632, 2.15, 13.133], [1.712, 0.873, 5.537], [0.453, 6.957, 13.733], [6.195, 5.15, 12.404], [3.803, 3.024, 21.584], [9.145, 6.406, 19.334], [5.161, 0.778, 19.182], [9.004, 8.27, 23.539], [6.845, 0.682, 17.954], [10.301, 3.019, 23.167], [2.389, 8.272, 22.066], [5.053, 3.02, 23.168], [6.524, 10.02, 21.777], [4.586, 4.087, 12.864], [5.806, 9.954, 16.68], [9.053, 6.519, 21.581], [0.113, 4.634, 16.845], [9.003, 1.272, 23.539], [10.3, 6.519, 23.167], [10.302, 10.019, 23.168], [7.638, 1.27, 22.063], [5.699, 0.762, 14.927], [7.676, 7.756, 19.887], [5.448, 2.801, 19.731], [4.461, 1.97, 15.775], [9.053, 10.019, 21.582], [3.755, 8.273, 23.542], [8.935, 3.112, 19.411], [8.049, 1.709, 12.738], [3.754, 4.776, 23.543], [2.388, 4.773, 22.067], [4.908, 3.728, 16.569], [7.371, 1.353, 15.906], [0.945, 4.77, 23.589], [3.754, 1.273, 23.541], [9.004, 4.771, 23.54], [1.276, 6.522, 21.778], [10.333, 4.656, 19.091], [9.054, 3.02, 21.58], [6.197, 8.269, 23.587], [2.59, 1.197, 19.982], [6.526, 3.019, 21.778], [9.128, 3.047, 17.455], [5.052, 10.019, 23.168], [2.836, 6.097, 15.556], [5.064, 8.488, 19.787], [6.196, 1.27, 23.59], [6.352, 2.791, 17.91], [1.275, 3.02, 21.78], [1.275, 10.022, 21.779], [7.639, 4.77, 22.063], [7.446, 1.71, 19.902], [2.388, 1.271, 22.067], [10.134, 10.116, 19.449], [3.846, 3.176, 18.512], [7.638, 8.27, 22.064], [3.525, 9.876, 19.396], [1.373, 3.22, 17.389], [8.888, 6.04, 17.273], [3.803, 10.021, 21.583], [5.052, 6.519, 23.167], [6.524, 6.519, 21.776], [3.804, 6.523, 21.583], [2.25, 4.69, 19.974], [9.773, 6.493, 14.696], [0.946, 8.27, 23.591], [9.22, 4.2, 15.224], [3.38, 8.732, 17.646], [1.697, 2.851, 19.236], [10.336, 7.986, 19.208], [2.418, 8.265, 20.005], [0.946, 1.269, 23.591], [7.855, 4.773, 19.961], [6.196, 4.769, 23.589], [3.886, 5.428, 17.209], [5.341, 9.648, 13.939], [4.093, 4.516, 14.808], [8.564, 10.306, 18.328], [1.815, 9.666, 12.099], [10.45, 1.711, 19.613], [3.662, 5.105, 18.973], [4.356, 3.361, 10.954], [6.718, 4.414, 15.825], [7.133, 7.093, 14.718], [6.031, 7.06, 17.787], [1.053, 3.863, 13.489], [4.979, 8.262, 16.896], [1.388, 4.613, 15.12], [8.006, 3.066, 16.016], [5.968, 7.024, 19.579], [1.429, 6.43, 17.179], [5.309, 5.032, 19.73], [1.59, 8.017, 18.286], [5.674, 7.895, 14.022], [4.439, 7.404, 15.306], [1.275, 9.936, 18.392], [8.188, 5.904, 15.519]]}, "structure_after_r2SCAN": {"cell_angstrom": [10.5, 10.5, 29.0], "elements": "O Si O Si O O O O O O Si O Si O O O O Si O Si O O O Si O O Si O O O O Si Si Si O O Si O Si O O O O O O O Si Si Si O Si O Si Si O Si O O O O Si O Si Si O O O O O O Si O O Hf O O Hf Hf Hf Hf O Hf O O Hf O Hf Hf Hf Hf O Hf O O O Hf O O Hf Hf O O O O O O O O O O O Hf Hf O O O O O Hf O Hf Hf O Hf Hf O O O Hf O O O O O O O Hf O O O O O O O O O O O Ga O O O O Ga Ga O Ga Ti O O Ga Ga O O Ti", "tags": "011100111010010010100100011001100000111000110001110100000111101111111011211212222112122221111221122112222122121211212221211211122221121111121211111111111111111111111", "positions_angstrom": [[3.092, 1.121, 7.775], [0.293, 9.172, 11.803], [5.338, 6.047, 9.952], [5.844, 9.118, 11.038], [2.183, 6.984, 5.984], [3.866, 6.94, 8.024], [1.913, 2.248, 9.802], [10.464, 8.665, 10.251], [3.494, 0.978, 11.393], [9.058, 6.115, 8.693], [2.936, 10.032, 10.97], [5.565, 9.463, 7.617], [1.804, 0.98, 8.74], [10.498, 6.041, 10.575], [3.583, 2.873, 5.961], [0.832, 9.074, 6.622], [9.439, 1.714, 10.389], [8.568, 6.41, 7.183], [2.107, 10.125, 9.566], [7.041, 9.083, 8.178], [3.903, 4.361, 8.258], [10.402, 7.971, 12.783], [1.005, 6.893, 8.295], [4.42, 4.039, 6.744], [9.868, 6.897, 6.293], [5.97, 7.705, 11.95], [6.69, 1.524, 11.912], [9.535, 0.22, 5.614], [8.294, 2.97, 8.244], [10.591, 2.412, 12.758], [4.27, 9.146, 10.721], [8.001, 0.454, 6.147], [0.483, 0.132, 6.349], [3.167, 1.306, 6.17], [6.786, 10.088, 5.409], [8.024, 4.979, 6.56], [2.443, 6.027, 11.626], [7.851, 6.517, 10.898], [8.998, 5.654, 10.204], [7.524, 7.674, 7.424], [7.779, 2.079, 5.968], [0.487, 0.898, 7.796], [6.816, 8.875, 9.754], [1.143, 5.59, 12.65], [7.997, 10.326, 7.676], [5.934, 3.531, 6.95], [3.774, 6.914, 6.38], [8.301, 2.723, 9.838], [3.037, 2.482, 10.985], [2.04, 7.44, 10.894], [7.532, 3.424, 6.892], [3.717, 5.877, 12.567], [3.947, 5.738, 9.131], [5.308, 9.598, 6.02], [4.627, 8.132, 5.668], [0.841, 7.464, 6.772], [4.285, 0.281, 5.602], [6.87, 2.213, 10.442], [6.434, -0.06, 11.711], [9.851, -0.099, 12.175], [9.574, 1.468, 12.015], [4.343, 5.45, 5.916], [0.752, 7.292, 9.864], [6.313, 6.219, 11.242], [8.671, 4.133, 10.523], [1.799, 7.24, 14.531], [2.572, 3.267, 12.385], [2.756, 5.319, 10.178], [5.653, 2.043, 13.07], [1.712, 0.873, 5.537], [0.494, 6.825, 13.735], [6.234, 5.062, 12.332], [3.962, 2.567, 21.376], [9.324, 5.987, 19.18], [5.317, 0.354, 18.942], [9.163, 7.814, 23.33], [7.012, 0.32, 17.709], [10.46, 2.563, 22.958], [2.548, 7.815, 21.857], [5.212, 2.563, 22.96], [6.683, 9.563, 21.568], [4.645, 3.97, 12.796], [5.956, 9.576, 16.459], [9.212, 6.062, 21.372], [0.188, 4.242, 16.69], [9.162, 0.816, 23.33], [10.459, 6.062, 22.958], [10.461, 9.562, 22.959], [7.796, 0.813, 21.854], [5.678, 0.445, 14.79], [7.834, 7.315, 19.691], [5.584, 2.365, 19.539], [4.497, 1.647, 15.683], [9.212, 9.562, 21.373], [3.914, 7.816, 23.334], [9.078, 2.684, 19.198], [8.107, 1.71, 12.678], [3.913, 4.32, 23.334], [2.547, 4.316, 21.858], [4.99, 3.406, 16.444], [7.414, 1.036, 15.66], [1.104, 4.313, 23.38], [3.913, 0.816, 23.333], [9.163, 4.315, 23.331], [1.434, 6.065, 21.569], [10.468, 4.22, 18.894], [9.213, 2.563, 21.372], [6.356, 7.812, 23.378], [2.744, 0.763, 19.764], [6.685, 2.563, 21.569], [9.201, 2.647, 17.224], [5.211, 9.562, 22.959], [2.903, 5.84, 15.496], [5.226, 8.03, 19.574], [6.355, 0.813, 23.381], [6.462, 2.42, 17.719], [1.434, 2.563, 21.571], [1.434, 9.565, 21.57], [7.798, 4.313, 21.855], [7.588, 1.286, 19.668], [2.546, 0.814, 21.859], [10.247, 9.711, 19.237], [3.972, 2.792, 18.339], [7.796, 7.814, 21.855], [3.7, 9.466, 19.199], [1.46, 2.805, 17.172], [8.997, 5.664, 17.14], [3.962, 9.564, 21.375], [5.21, 6.062, 22.958], [6.683, 6.063, 21.568], [3.963, 6.066, 21.374], [2.362, 4.252, 19.788], [9.788, 6.267, 14.597], [1.105, 7.814, 23.382], [9.293, 3.927, 15.035], [3.54, 8.349, 17.463], [1.843, 2.416, 19.006], [10.473, 7.59, 19.107], [2.59, 7.828, 19.798], [1.105, 0.812, 23.382], [8.008, 4.337, 19.764], [6.355, 4.312, 23.38], [3.965, 5.106, 17.116], [5.171, 9.372, 13.796], [4.131, 4.227, 14.729], [8.706, 9.899, 18.076], [1.826, 9.651, 12.074], [10.592, 1.285, 19.392], [3.794, 4.738, 18.872], [4.406, 3.306, 10.86], [6.797, 4.104, 15.665], [7.163, 6.846, 14.623], [6.23, 6.638, 17.561], [1.071, 3.739, 13.38], [5.156, 7.88, 16.764], [1.456, 4.393, 15.01], [8.08, 2.744, 15.772], [6.145, 6.576, 19.362], [1.499, 6.07, 17.089], [5.471, 4.606, 19.534], [1.701, 7.641, 18.135], [5.693, 7.658, 13.923], [4.525, 7.061, 15.196], [1.379, 9.526, 18.182], [8.22, 5.624, 15.408]]}, "run_times": ["melt and quench of 2 cells with the learned potential PET-MAD, 64 runs (165 atoms): 2,139 to 5,651 s each on 4 vCPUs (AMD EPYC, Intel Xeon).", "r²SCAN relaxation, 128 runs (165 atoms): 107 to 778 s each on 16 vCPUs (AMD EPYC, Intel Xeon).", "HSE06 single point, 4 runs (165 atoms): 545 to 797 s each on 16 vCPUs (AMD EPYC)."]}